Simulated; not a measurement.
{"formula": "Rb2GeS3", "space_group": "C2/m", "property": "spin–orbit splittings at the band edges", "method": {"name": "r²SCAN with spin–orbit coupling", "program": "dft", "known_error": "In our tests on 11 semiconductors with no atom heavier than tellurium, r²SCAN's split-off energies were typically 5% under the measured ones (in Carrier and Wei, arXiv:cond-mat/0403409), while its gaps are usually too narrow, and its spin splittings have had only one test against measurement (Sakano et al., arXiv:1205.3005)."}, "notes": ["The bands, and so the gap, were made self-consistent with spin–orbit coupling, with no atom moved.", "The crystal has an inversion, which with time reversal keeps every level twofold, so no band's spins are split.", "Coordinates of k are in the reciprocal axes of the conventional cell.", "The remaining notes are on the crystal's structure and ground state.", "The gap in r²SCAN+rVV10 is typically 20 to 30% too narrow, by our tests."], "caution": "The crystal's structure or ground state is in some doubt; see the notes after the results.", "values": {"r²SCAN_gap_without_the_coupling_eV": 2.66, "r²SCAN_gap_with_the_coupling_eV": 2.66, "valence_top_at": "Γ", "conduction_bottom_at": "zone-boundary point k = (1, 0, −0.5)", "valence_spin_splitting_meV": 0, "valence_spin_splitting_coefficient_α_eV_Å": 0, "conduction_spin_splitting_meV": 0, "conduction_spin_splitting_coefficient_α_eV_Å": 0}, "structure": {"cell": {"a": 13.324, "b": 6.865, "c": 9.578, "beta": 124.86}, "sites": [["Rb", "4i", 0.082, 0, 0.3626], ["Rb", "4i", 0.3058, 0, 0.1844], ["Ge", "4i", 0.3805, 0, 0.8144], ["S", "4g", 0, 0.2552, 0], ["S", "4i", 0.2035, 0, 0.774], ["S", "4i", 0.3874, 0, 0.5948]], "relaxed_in": "r²SCAN+rVV10", "starting_structure": "a calculated one from the Alexandria database"}, "ground_state": {"method": "r²SCAN+rVV10", "program": "dft", "energy_above_hull_meV_per_atom": 0, "magnetic_order": "none"}, "notes_on_the_results": {"notes": ["Without the coupling, neither edge is a threefold level that lies clear of the other bands, so no split-off energy is given.", "The remaining notes are on the crystal's structure and ground state.", "The crystal's relaxation began in space group P-1 with 12 atoms in the primitive cell, and ended within 0.03 Å of the higher symmetry of space group C2/m.", "Learned potentials relaxed some other structures of this formula and put them higher, and DFT didn't calculate them, so one may still be lower."]}, "run_times": {"this_property": ["r²SCAN single point (12 atoms, 36 k-points): 12 s on 4 vCPUs (Intel Xeon).", "r²SCAN single point (12 atoms, 120 k-points): 5 s on 16 vCPUs (AMD EPYC).", "r²SCAN single point with band energies, 2 runs (12 atoms, 36 k-points): 9 s (bands at 131 k-points) and 13 s (bands at 45 k-points) on 16 vCPUs (Intel Xeon).", "r²SCAN single point with band energies (12 atoms, 36 k-points, bands at 15 k-points): 22 s on 4 vCPUs (Intel Xeon).", "r²SCAN+SOC single point with band energies (12 atoms, 36 k-points, with a search for the band edges over many further k-points): 19 s on 16 vCPUs (Intel Xeon).", "Together these used 15 vCPU-minutes."]}}